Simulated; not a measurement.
{"material": "amorphous Si₅₆Ge₂₆P₁₀B₈ oxide", "family": "silicate glasses and oxynitrides", "design": {"base": "Si", "second": "B", "second_percent": 8, "third": "P", "third_percent": 10, "fourth": "Ge", "fourth_percent": 26, "nitrogen": 0}, "nominal_atomic_percent": {"B": 2.66, "Ge": 8.64, "O": 66.78, "P": 3.32, "Si": 18.6}, "method": "One cell of this glass, which learned potentials quenched from the melt and DFT then relaxed. One cell's values scatter about the glass's. Springs kept the hot anions from pairing. So fast a quench leaves more disorder than a real glass has, and the composition may really crystallise or unmix. VASP then calculated the cells in r²SCAN+rVV10 at one k-point, without spin. A cell counts as relaxed if no force is over 0.15 eV/Å. A learned potential proposes how the ions follow a strain or a field, and directions in which it slides are pinned. That can leave one cell's modulus a fifth too high. The moduli are Voigt's averages, an upper bound. Neighbours are counted within 1.32 times the cation's usual distance to its three nearest anions, and their means are over the cations. The mean bond length averages each kind of bond's median. The formation energy is from the elements' crystals and molecules, whose runs had their own cutoff and k-meshes, with no correction. The electrons' responses are plain r²SCAN's. The spectrum is of independent electrons on a finer mesh, with the empty bands raised by HSE06's shift. Tauc's line is fitted where α is 30,000 to 200,000 per cm, and no gap is given where it ends well below the cells' lowest transitions. The index is at 633 nm, from ε∞ in a finite field, with that spectrum's dispersion.", "check_against_measurements": {"summary": "Against measurements on dense films and bulk glasses of oxides and oxynitrides, this method's mean error, and its root-mean-square error in a change, were: density 1% low and 5% (45 cases); Young's modulus 18% low and 21% (29 cases); index 1% high and 3% (34 cases); dielectric constant κ 3% low and 37% (76 cases); Tauc gap 13% low and 23% (31 cases, and 1 with no value). Over amorphous materials of all sorts, they were 1% high and 2% for 50 bond lengths, and 1% high and 13% for 53 coordination numbers. No formation energy or thermal conductivity was compared.", "properties": {"density": {"bar": "met", "least_change_taken_as_resolved": "12%"}, "Young's modulus": {"bar": "missed, with an error in a change of 21% (23% among films), against a bar of 11% and 64% for predicting no change", "least_change_taken_as_resolved": "26%"}, "refractive index": {"bar": "missed, with an error in a change of 4.1% among films, against a bar of 3.5% and 19% for predicting no change", "least_change_taken_as_resolved": "7%"}, "dielectric constant κ": {"bar": "missed, with an error in a change of 37% (45% among films), against a bar of 15% and 90% for predicting no change", "least_change_taken_as_resolved": "57%"}, "Tauc gap": {"bar": "missed, with an error in a change of 23%, against a bar of 9% and 39% for predicting no change", "least_change_taken_as_resolved": "26%"}, "mean bond length": {"bar": "missed, with an error in a change of 2.7% among films, against a bar of 2% and 22% for predicting no change", "least_change_taken_as_resolved": "4%"}, "mean coordination number": {"bar": "missed, with an error in a change of 13% (15% among films), against a bar of 10% and 69% for predicting no change", "least_change_taken_as_resolved": "17%"}}}, "atoms_in_the_cell": {"B": 3, "Ge": 9, "O": 68, "P": 3, "Si": 19}, "density_g_per_cm3": 2.83, "youngs_modulus_gpa": 52.439, "mean_coordination": 3.941, "mean_bond_length_angstrom": 1.632, "formation_energy_ev_per_atom": -2.515, "static_dielectric_constant": 4.736, "refractive_index": 1.548, "tauc_gap_ev": 6.131, "bulk_modulus_gpa": 36.999, "shear_modulus_gpa": 20.747, "electronic_dielectric_constant": 2.366, "hse06_gap_between_levels_at_gamma_ev": 5.421, "failures": [], "structure_from_the_learned_potential": {"cubic_cell_side_angstrom": 11.21, "positions_angstrom": {"B": [[5.11, 9.71, 4.668], [10.721, 7.938, 7.766], [6.484, 4.819, 7.517]], "Ge": [[0.667, 1.143, 5.323], [3.132, 9.195, 7.65], [8.532, 3.515, 8.667], [1.073, 8.198, 10.063], [7.794, 4.626, 3.052], [5.957, 7.388, 0.017], [10.319, 1.113, 8.142], [4.997, 2.479, 6.75], [4.95, 6.912, 8.558]], "O": [[2.027, 9.685, 2.34], [1.894, 0.223, 4.528], [5.303, 10.304, 5.888], [6.177, 9.057, 4.09], [0.722, 4.043, 11.015], [3.137, 2.482, 0.631], [4.08, 7.771, 7.333], [7.015, 8.509, 0.775], [6.605, 1.578, 0.663], [6.311, 6.137, 7.831], [10.374, 5.457, 1.358], [8.963, 10.105, 0.713], [5.25, 3.966, 0.215], [1.198, 4.848, 2.828], [0.118, 1.994, 9.304], [2.771, 0.844, 10.036], [6.895, 5.939, 11.034], [8.376, 8.822, 9.646], [7.574, 3.964, 1.442], [5.612, 8.092, 9.654], [0.476, 7.52, 6.857], [8.251, 6.285, 2.792], [3.618, 1.928, 7.649], [10.931, 10.447, 2.173], [10.084, 7.947, 1.776], [7.624, 11.065, 5.034], [3.283, 0.715, 2.324], [10.403, 3.16, 6.763], [9.871, 10.752, 8.808], [0.127, 9.015, 4.74], [6.332, 2.147, 3.257], [7.39, 3.578, 9.991], [2.979, 5.005, 0.785], [5.377, 4.041, 7.42], [5.3, 1.277, 9.486], [0.604, 9.254, 0.202], [1.46, 0.307, 0.732], [6.859, 10.677, 10.425], [7.767, 4.372, 7.359], [1.703, 6.999, 4.74], [4.374, 7.168, 0.712], [10.659, 1.585, 4.177], [11.168, 0.412, 6.738], [2.203, 9.128, 6.137], [2.132, 9.101, 9.073], [9.139, 3.714, 3.708], [1.812, 6.947, 10.973], [9.603, 8.566, 7.355], [3.977, 10.627, 8.074], [4.269, 3.745, 2.689], [10.578, 6.326, 3.872], [6.318, 1.339, 6.796], [10.935, 7.679, 9.114], [1.079, 4.125, 8.097], [1.505, 2.587, 6.019], [10.941, 2.897, 1.91], [4.552, 2.83, 5.1], [8.719, 1.827, 8.285], [8.746, 1.493, 2.345], [7.524, 10.235, 7.507], [6.833, 10.964, 2.485], [9.952, 4.299, 9.335], [6.367, 4.575, 4.052], [0.756, 4.855, 5.625], [4.502, 11.198, 0.373], [3.858, 5.964, 9.58], [8.757, 9.43, 3.361], [3.949, 9.851, 3.991]], "P": [[1.054, 8.229, 5.545], [0.585, 3.687, 6.648], [0.988, 10.217, 1.332]], "Si": [[7.799, 9.525, 10.98], [3.838, 0.855, 8.862], [0.199, 3.608, 9.515], [6.805, 4.337, 0.06], [0.318, 4.322, 1.416], [3.085, 0.861, 0.556], [9.622, 9.462, 2.027], [3.283, 6.283, 11.079], [3.94, 3.751, 1.115], [7.149, 1.303, 2.156], [8.802, 9.638, 8.308], [5.349, 3.306, 3.79], [5.811, 0.588, 10.856], [6.698, 11.04, 6.372], [9.878, 2.412, 3.043], [0.808, 5.69, 4.193], [9.818, 6.522, 2.454], [7.366, 10.109, 3.747], [2.829, 10.813, 3.353]]}}, "structure_relaxed_by_dft": {"cubic_cell_side_angstrom": 11.209, "positions_angstrom": {"B": [[5.109, 9.696, 4.673], [10.722, 7.945, 7.763], [6.475, 4.803, 7.525]], "Ge": [[0.655, 1.147, 5.325], [3.148, 9.195, 7.643], [8.543, 3.506, 8.65], [1.08, 8.197, 10.062], [7.795, 4.637, 3.048], [5.949, 7.388, 0.021], [10.324, 1.078, 8.174], [4.98, 2.479, 6.756], [4.949, 6.903, 8.562]], "O": [[2.022, 9.691, 2.347], [1.895, 0.237, 4.533], [5.31, 10.272, 5.906], [6.176, 9.048, 4.082], [0.727, 4.046, 11.009], [3.154, 2.475, 0.621], [4.091, 7.765, 7.324], [6.998, 8.52, 0.783], [6.587, 1.585, 0.668], [6.322, 6.122, 7.86], [10.375, 5.452, 1.357], [8.971, 10.093, 0.702], [5.256, 3.978, 0.208], [1.206, 4.859, 2.823], [0.134, 1.99, 9.301], [2.763, 0.825, 10.041], [6.898, 5.95, 11.022], [8.352, 8.803, 9.647], [7.574, 3.97, 1.439], [5.588, 8.102, 9.66], [0.487, 7.539, 6.855], [8.25, 6.298, 2.775], [3.597, 1.929, 7.654], [10.93, 10.458, 2.165], [10.107, 7.951, 1.776], [7.611, 11.062, 5.031], [3.295, 0.715, 2.326], [10.375, 3.222, 6.744], [9.882, 10.716, 8.836], [0.137, 9.039, 4.746], [6.336, 2.142, 3.261], [7.4, 3.58, 9.981], [2.974, 4.994, 0.788], [5.348, 4.046, 7.42], [5.29, 1.289, 9.491], [0.64, 9.265, 0.207], [1.458, 0.324, 0.752], [6.867, 10.689, 10.427], [7.746, 4.329, 7.339], [1.701, 7.018, 4.736], [4.367, 7.16, 0.724], [10.649, 1.578, 4.172], [11.16, 0.417, 6.746], [2.216, 9.13, 6.132], [2.154, 9.085, 9.072], [9.14, 3.717, 3.698], [1.803, 6.939, 10.978], [9.591, 8.556, 7.35], [3.985, 10.631, 8.076], [4.28, 3.743, 2.685], [10.577, 6.325, 3.871], [6.302, 1.337, 6.798], [10.935, 7.696, 9.114], [1.076, 4.129, 8.089], [1.48, 2.597, 6.021], [10.952, 2.897, 1.91], [4.551, 2.818, 5.099], [8.73, 1.809, 8.285], [8.748, 1.494, 2.33], [7.529, 10.245, 7.517], [6.837, 10.96, 2.48], [9.954, 4.292, 9.332], [6.374, 4.569, 4.062], [0.774, 4.87, 5.625], [4.499, 11.179, 0.366], [3.851, 5.958, 9.585], [8.76, 9.434, 3.354], [3.946, 9.863, 4.004]], "P": [[1.059, 8.242, 5.543], [0.567, 3.706, 6.642], [0.991, 10.228, 1.338]], "Si": [[7.793, 9.522, 10.979], [3.829, 0.855, 8.865], [0.207, 3.608, 9.51], [6.814, 4.343, 0.048], [0.33, 4.324, 1.412], [3.088, 0.855, 0.56], [9.629, 9.463, 2.023], [3.276, 6.277, 11.086], [3.949, 3.749, 1.11], [7.148, 1.303, 2.155], [8.796, 9.621, 8.314], [5.353, 3.304, 3.793], [5.806, 0.589, 10.855], [6.695, 11.039, 6.38], [9.879, 2.414, 3.035], [0.814, 5.7, 4.191], [9.823, 6.524, 2.449], [7.363, 10.101, 3.743], [2.829, 10.818, 3.36]]}}, "run_times": ["melt and quench on the learned potential PET-MAD-S 1.6 (with VASP's single points, to correct its pressure), 6 runs (99 to 103 atoms): 7,403 to 12,701 s each on 4 vCPUs (AMD EPYC).", "r²SCAN+rVV10 relaxation in VASP, 6 runs (99 to 103 atoms): 540 to 3,228 s each on 16 vCPUs (AMD EPYC, Intel Xeon).", "r²SCAN response to a field in VASP, 4 runs (99 to 103 atoms): 1,166 to 1,750 s each on 16 vCPUs (AMD EPYC, Intel Xeon).", "r²SCAN+rVV10 force constants in VASP, 4 runs (99 to 103 atoms): 924 to 1,581 s each on 16 vCPUs (AMD EPYC, Intel Xeon).", "r²SCAN+rVV10 elastic constants in VASP, 6 runs (99 to 103 atoms): 1,704 to 3,082 s each on 16 vCPUs (AMD EPYC, Intel Xeon).", "HSE06 levels in VASP, 4 runs (99 to 103 atoms): 189 to 218 s each on 16 vCPUs (AMD EPYC, Intel Xeon).", "r²SCAN optical spectrum in VASP, 4 runs (99 to 103 atoms): 627 to 1,058 s each on 16 vCPUs (AMD EPYC).", "r²SCAN response to a field in VASP (again, by damped steps, as the Born charges had missed their sum rule), 2 runs (99 to 103 atoms): 2,619 to 3,050 s each on 16 vCPUs (AMD EPYC)."]}